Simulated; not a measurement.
{"series": "A free film of a compound in the phase monoclinic (P2₁/c) with (-111) faces, 2 layers of cations thick, at its crystal's own lattice, with 4 × (H2O taken up) on each face of the cell", "what_changes": "the compound", "about": "These values are gathered from the members' own records, and the series may have further members that aren't given here. A pair of members is compared in the methods that have both. The methods disagree on it if two put it in opposite orders, each by more than any stated margin, and it's otherwise too close to tell if one is within that margin. Signs are counted likewise. A percentage is null where the mean size is within the margin. Agreement between methods doesn't show that they're right.", "quantities": [{"quantity": "the mean surface energy of its two faces, against free H2O at 0 K, in J/m²", "methods_and_checks": ["Single points, in VASP unless another code is named, on r²SCAN+rVV10 structures that the learned potential PET-MAD searched, at 0 K with static nuclei. One-shot HSE06 is HSE06's energy and levels on r²SCAN+rVV10's orbitals, without self-consistency. r²SCAN+rVV10's adsorption energies of water, with no vibrations, against 10 heats measured on oxides' powders: 39% off on average (our mark is 25%), and 10 are too large in size; the changes between them are 59% off (mark 50%), and 26 of 33 go the right way. This missed our marks. r²SCAN+rVV10's adsorption energies of water and ammonia, with no vibrations, against 6 from thermal desorption off single faces of TiO2 and MgO: 24% off on average (our mark is 25%), and 5 are too large in size; the changes between them are 40% off (mark 50%), and 6 of 6 go the right way. This met our marks. r²SCAN+rVV10's surface energies with water, against 7 measured on powders: 62% off on average (our mark is 25%), and 0 are too large in size; the changes between them are 92% off (mark 50%), and 13 of 17 go the right way. This missed our marks. A search with twice the effort, from another seed, found a lower form, by over 0.02 J/m², in 3 of 34 films with an ending or moved ions that keep their phase. The largest gain was 0.09 J/m², or 8% of their mean surface energy. The records give the forms so found, but a film with no such start may have missed as much."], "members": [{"member": "HfO2", "note": "Some of its molecules are on no cation, and its levels depend on how those are turned, so they aren't compared.", "r²SCAN+rVV10": -0.4, "r²SCAN": -0.422, "PBEsol": -0.514, "LDA": -0.833, "one-shot HSE06": -0.3, "HSE06": -0.308}, {"member": "ZrO2", "note": "Some of its molecules are on no cation, and its levels depend on how those are turned, so they aren't compared.", "r²SCAN+rVV10": -0.397, "r²SCAN": -0.413, "PBEsol": -0.492, "LDA": -0.797, "one-shot HSE06": -0.291, "HSE06": -0.299}, {"member": "Hf0.5Zr0.5O2", "note": "Some of its molecules are on no cation, and its levels depend on how those are turned, so they aren't compared.", "r²SCAN+rVV10": -0.4, "r²SCAN": -0.418, "PBEsol": -0.503, "LDA": -0.816, "one-shot HSE06": -0.296, "HSE06": -0.305}], "agreement": {"margin": 0.02, "all methods": {"on_each_member's_sign": {"agree": 3, "disagree": 0}, "on_each_pair's_order": {"agree": 0, "disagree": 0, "too_close_to_tell": 3}}, "r²SCAN against r²SCAN+rVV10": {"on_each_member's_sign": {"agree": 3, "disagree": 0}, "on_each_pair's_order": {"agree": 0, "disagree": 0, "too_close_to_tell": 3}, "mean_difference": -0.0187, "mean_absolute_difference_as_percent_of_the_mean_size": 4.7, "mean_absolute_difference_in_changes_between_members_as_percent_of_their_mean_size": null}, "PBEsol against r²SCAN+rVV10": {"on_each_member's_sign": {"agree": 3, "disagree": 0}, "on_each_pair's_order": {"agree": 0, "disagree": 0, "too_close_to_tell": 3}, "mean_difference": -0.104, "mean_absolute_difference_as_percent_of_the_mean_size": 26.1, "mean_absolute_difference_in_changes_between_members_as_percent_of_their_mean_size": null}, "LDA against r²SCAN+rVV10": {"on_each_member's_sign": {"agree": 3, "disagree": 0}, "on_each_pair's_order": {"agree": 0, "disagree": 0, "too_close_to_tell": 3}, "mean_difference": -0.416, "mean_absolute_difference_as_percent_of_the_mean_size": 104.3, "mean_absolute_difference_in_changes_between_members_as_percent_of_their_mean_size": null}, "one-shot HSE06 against r²SCAN+rVV10": {"on_each_member's_sign": {"agree": 3, "disagree": 0}, "on_each_pair's_order": {"agree": 0, "disagree": 0, "too_close_to_tell": 3}, "mean_difference": 0.103, "mean_absolute_difference_as_percent_of_the_mean_size": 25.9, "mean_absolute_difference_in_changes_between_members_as_percent_of_their_mean_size": null}, "HSE06 against r²SCAN+rVV10": {"on_each_member's_sign": {"agree": 3, "disagree": 0}, "on_each_pair's_order": {"agree": 0, "disagree": 0, "too_close_to_tell": 3}, "mean_difference": 0.095, "mean_absolute_difference_as_percent_of_the_mean_size": 23.8, "mean_absolute_difference_in_changes_between_members_as_percent_of_their_mean_size": null}}}, {"quantity": "the film's energy over the compound's usual crystal, against free H2O at 0 K, in meV per cation", "methods_and_checks": ["Single points, in VASP unless another code is named, on r²SCAN+rVV10 structures that the learned potential PET-MAD searched, at 0 K with static nuclei. One-shot HSE06 is HSE06's energy and levels on r²SCAN+rVV10's orbitals, without self-consistency. r²SCAN+rVV10's adsorption energies of water, with no vibrations, against 10 heats measured on oxides' powders: 39% off on average (our mark is 25%), and 10 are too large in size; the changes between them are 59% off (mark 50%), and 26 of 33 go the right way. This missed our marks. r²SCAN+rVV10's adsorption energies of water and ammonia, with no vibrations, against 6 from thermal desorption off single faces of TiO2 and MgO: 24% off on average (our mark is 25%), and 5 are too large in size; the changes between them are 40% off (mark 50%), and 6 of 6 go the right way. This met our marks. r²SCAN+rVV10's surface energies with water, against 7 measured on powders: 62% off on average (our mark is 25%), and 0 are too large in size; the changes between them are 92% off (mark 50%), and 13 of 17 go the right way. This missed our marks. A search with twice the effort, from another seed, found a lower form, by over 0.02 J/m², in 3 of 34 films with an ending or moved ions that keep their phase. The largest gain was 0.09 J/m², or 8% of their mean surface energy. The records give the forms so found, but a film with no such start may have missed as much."], "members": [{"member": "HfO2", "note": "Some of its molecules are on no cation, and its levels depend on how those are turned, so they aren't compared.", "r²SCAN+rVV10": -272.1, "r²SCAN": -286.6, "PBEsol": -349.1, "LDA": -566.2, "one-shot HSE06": -204.0, "HSE06": -209.5}, {"member": "ZrO2", "note": "Some of its molecules are on no cation, and its levels depend on how those are turned, so they aren't compared.", "r²SCAN+rVV10": -275.2, "r²SCAN": -286.3, "PBEsol": -340.5, "LDA": -551.8, "one-shot HSE06": -201.7, "HSE06": -207.4}, {"member": "Hf0.5Zr0.5O2", "note": "Some of its molecules are on no cation, and its levels depend on how those are turned, so they aren't compared.", "r²SCAN+rVV10": -274.1, "r²SCAN": -286.9, "PBEsol": -345.3, "LDA": -559.6, "one-shot HSE06": -203.3, "HSE06": -208.9}], "agreement": {"margin": 3.0, "all methods": {"on_each_member's_sign": {"agree": 3, "disagree": 0}, "on_each_pair's_order": {"agree": 0, "disagree": 1, "too_close_to_tell": 2}}, "r²SCAN against r²SCAN+rVV10": {"on_each_member's_sign": {"agree": 3, "disagree": 0}, "on_each_pair's_order": {"agree": 0, "disagree": 0, "too_close_to_tell": 3}, "mean_difference": -12.8, "mean_absolute_difference_as_percent_of_the_mean_size": 4.7, "mean_absolute_difference_in_changes_between_members_as_percent_of_their_mean_size": null}, "PBEsol against r²SCAN+rVV10": {"on_each_member's_sign": {"agree": 3, "disagree": 0}, "on_each_pair's_order": {"agree": 0, "disagree": 1, "too_close_to_tell": 2}, "mean_difference": -71.2, "mean_absolute_difference_as_percent_of_the_mean_size": 26.0, "mean_absolute_difference_in_changes_between_members_as_percent_of_their_mean_size": null}, "LDA against r²SCAN+rVV10": {"on_each_member's_sign": {"agree": 3, "disagree": 0}, "on_each_pair's_order": {"agree": 0, "disagree": 1, "too_close_to_tell": 2}, "mean_difference": -285.0, "mean_absolute_difference_as_percent_of_the_mean_size": 104.2, "mean_absolute_difference_in_changes_between_members_as_percent_of_their_mean_size": null}, "one-shot HSE06 against r²SCAN+rVV10": {"on_each_member's_sign": {"agree": 3, "disagree": 0}, "on_each_pair's_order": {"agree": 0, "disagree": 0, "too_close_to_tell": 3}, "mean_difference": 70.8, "mean_absolute_difference_as_percent_of_the_mean_size": 25.9, "mean_absolute_difference_in_changes_between_members_as_percent_of_their_mean_size": null}, "HSE06 against r²SCAN+rVV10": {"on_each_member's_sign": {"agree": 3, "disagree": 0}, "on_each_pair's_order": {"agree": 0, "disagree": 0, "too_close_to_tell": 3}, "mean_difference": 65.2, "mean_absolute_difference_as_percent_of_the_mean_size": 23.8, "mean_absolute_difference_in_changes_between_members_as_percent_of_their_mean_size": null}}}, {"quantity": "the energy of the change from the bare film, against free H2O at 0 K, in eV for each (H2O taken up)", "methods_and_checks": ["Single points, in VASP unless another code is named, on r²SCAN+rVV10 structures that the learned potential PET-MAD searched, at 0 K with static nuclei. One-shot HSE06 is HSE06's energy and levels on r²SCAN+rVV10's orbitals, without self-consistency. r²SCAN+rVV10's adsorption energies of water, with no vibrations, against 10 heats measured on oxides' powders: 39% off on average (our mark is 25%), and 10 are too large in size; the changes between them are 59% off (mark 50%), and 26 of 33 go the right way. This missed our marks. r²SCAN+rVV10's adsorption energies of water and ammonia, with no vibrations, against 6 from thermal desorption off single faces of TiO2 and MgO: 24% off on average (our mark is 25%), and 5 are too large in size; the changes between them are 40% off (mark 50%), and 6 of 6 go the right way. This met our marks. r²SCAN+rVV10's surface energies with water, against 7 measured on powders: 62% off on average (our mark is 25%), and 0 are too large in size; the changes between them are 92% off (mark 50%), and 13 of 17 go the right way. This missed our marks. A search with twice the effort, from another seed, found a lower form, by over 0.02 J/m², in 3 of 34 films with an ending or moved ions that keep their phase. The largest gain was 0.09 J/m², or 8% of their mean surface energy. The records give the forms so found, but a film with no such start may have missed as much."], "members": [{"member": "HfO2", "note": "Some of its molecules are on no cation, and its levels depend on how those are turned, so they aren't compared.", "r²SCAN+rVV10": -1.263, "r²SCAN": -1.122, "PBEsol": -1.129, "LDA": -1.494, "one-shot HSE06": -0.95, "HSE06": -0.953}, {"member": "ZrO2", "note": "Some of its molecules are on no cation, and its levels depend on how those are turned, so they aren't compared.", "r²SCAN+rVV10": -1.19, "r²SCAN": -1.056, "PBEsol": -1.072, "LDA": -1.429, "one-shot HSE06": -0.906, "HSE06": -0.911}, {"member": "Hf0.5Zr0.5O2", "note": "Some of its molecules are on no cation, and its levels depend on how those are turned, so they aren't compared.", "r²SCAN+rVV10": -1.224, "r²SCAN": -1.087, "PBEsol": -1.099, "LDA": -1.46, "one-shot HSE06": -0.926, "HSE06": -0.93}], "agreement": {"margin": 0.03, "all methods": {"on_each_member's_sign": {"agree": 3, "disagree": 0}, "on_each_pair's_order": {"agree": 1, "disagree": 0, "too_close_to_tell": 2}}, "r²SCAN against r²SCAN+rVV10": {"on_each_member's_sign": {"agree": 3, "disagree": 0}, "on_each_pair's_order": {"agree": 3, "disagree": 0}, "mean_difference": 0.137, "mean_absolute_difference_as_percent_of_the_mean_size": 11.2, "mean_absolute_difference_in_changes_between_members_as_percent_of_their_mean_size": 9.6}, "PBEsol against r²SCAN+rVV10": {"on_each_member's_sign": {"agree": 3, "disagree": 0}, "on_each_pair's_order": {"agree": 1, "disagree": 0, "too_close_to_tell": 2}, "mean_difference": 0.126, "mean_absolute_difference_as_percent_of_the_mean_size": 10.3, "mean_absolute_difference_in_changes_between_members_as_percent_of_their_mean_size": 21.9}, "LDA against r²SCAN+rVV10": {"on_each_member's_sign": {"agree": 3, "disagree": 0}, "on_each_pair's_order": {"agree": 3, "disagree": 0}, "mean_difference": -0.235, "mean_absolute_difference_as_percent_of_the_mean_size": 19.2, "mean_absolute_difference_in_changes_between_members_as_percent_of_their_mean_size": 11.0}, "one-shot HSE06 against r²SCAN+rVV10": {"on_each_member's_sign": {"agree": 3, "disagree": 0}, "on_each_pair's_order": {"agree": 1, "disagree": 0, "too_close_to_tell": 2}, "mean_difference": 0.298, "mean_absolute_difference_as_percent_of_the_mean_size": 24.3, "mean_absolute_difference_in_changes_between_members_as_percent_of_their_mean_size": 39.7}, "HSE06 against r²SCAN+rVV10": {"on_each_member's_sign": {"agree": 3, "disagree": 0}, "on_each_pair's_order": {"agree": 1, "disagree": 0, "too_close_to_tell": 2}, "mean_difference": 0.294, "mean_absolute_difference_as_percent_of_the_mean_size": 24.0, "mean_absolute_difference_in_changes_between_members_as_percent_of_their_mean_size": 42.5}}}, {"quantity": "the mean surface stress, in N/m", "methods_and_checks": ["Single points, in VASP unless another code is named, on r²SCAN+rVV10 structures that the learned potential PET-MAD searched, at 0 K with static nuclei. One-shot HSE06 is HSE06's energy and levels on r²SCAN+rVV10's orbitals, without self-consistency. It hasn't been checked against measurements. A search with twice the effort, from another seed, found a lower form, by over 0.02 J/m², in 3 of 34 films with an ending or moved ions that keep their phase. The largest gain was 0.09 J/m², or 8% of their mean surface energy. The records give the forms so found, but a film with no such start may have missed as much."], "members": [{"member": "HfO2", "note": "Some of its molecules are on no cation, and its levels depend on how those are turned, so they aren't compared.", "r²SCAN+rVV10": 1.38}, {"member": "ZrO2", "note": "Some of its molecules are on no cation, and its levels depend on how those are turned, so they aren't compared.", "r²SCAN+rVV10": 1.43}, {"member": "Hf0.5Zr0.5O2", "note": "Some of its molecules are on no cation, and its levels depend on how those are turned, so they aren't compared.", "r²SCAN+rVV10": 1.4}]}]}